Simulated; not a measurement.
{"formula": "CaMnRhSi2", "space_group": "I-4m2", "property": "magnetic ground state among collinear orders", "method": {"name": "r²SCAN", "program": "dft", "known_error": "On metals of V to Ni other than oxides and halides in our tests, it told rightly whether a magnet has a net moment or is an antiferromagnet in 82 of 96, made strong magnets' net moments 14% too large on average, and gave moments to 13 of 22 that have no magnetic order. Its competing phases and elements may have used any of our builds. Put on one zero, their energies agreed within 0.13 meV per atom in nine of ten, but about one magnetic run in fifty ended in another state."}, "notes": ["The moments are spins alone, and a site's is that within a sphere whose radius is about 0.4 of its atom's shortest bond.", "The polarisation is averaged over about 0.1 eV.", "Moments that are too large can reverse the polarisation's sign, as they do in iron.", "In our tests r²SCAN made most magnetic metals' net moments too large, a few by over half. A weak moment can be several times too large, and even a large one may not be real."], "caution": "Some of these results are doubtful; see the notes after them.", "values": {"magnetic_order": "ferromagnetic", "kind_of_order_is_decided_in_this_method": true, "net_moment_μB_per_formula_unit": 2.76, "magnetisation_T": 0.39, "site_moments_μB": {"Ca": -0.03, "Mn": 3.02, "Rh": -0.06, "Si": -0.09}, "spin_polarisation_at_fermi_level_percent": 17, "list_of_orders": [{"order": "parallel spins", "energy_meV_per_magnetic_atom": 0}, {"order": "spins opposed in 1/4 of the Mn–Mn pairs at 4.01 Å and 1/4 at 5.90 Å", "energy_meV_per_magnetic_atom": 7.4}, {"order": "spins opposed in half of the Mn–Mn pairs at 4.01 Å and half at 5.90 Å", "energy_meV_per_magnetic_atom": 21}, {"order": "spins opposed in none of the Mn–Mn pairs at 4.01 Å and all at 5.90 Å", "energy_meV_per_magnetic_atom": 54}, {"order": "spins opposed in all of the Mn–Mn pairs at 4.01 Å and half at 5.90 Å", "energy_meV_per_magnetic_atom": 185}]}, "structure": {"cell": {"a": 4.009, "c": 10.345}, "sites": [["Ca", "2a", 0, 0, 0], ["Mn", "2c", 0, 0.5, 0.25], ["Rh", "2d", 0, 0.5, 0.75], ["Si", "4e", 0, 0, 0.3797]], "relaxed_in": "r²SCAN", "starting_structure": "a calculated one, made by putting other elements into a structure from the Materials Project or the Crystallography Open Database and relaxing it with the learned potential PET-OMat"}, "ground_state": {"method": "r²SCAN", "program": "dft", "energy_above_hull_meV_per_atom": 28}, "notes_on_the_results": {"notes": ["By their coarse meshes of k-points, the list's energies can be several meV off.", "This is the lowest state found from five collinear starts. The list's distances and energies, per Mn, are from rougher runs with fewer k-points, on the structure relaxed from parallel spins. With the two compared states relaxed and with the full k-points, the best other state lies 4.6 meV per Mn higher."]}}